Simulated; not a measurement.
{"material": "amorphous In₂O₃ on GaN", "family": "amorphous insulators on GaN and silicon carbide", "design": {"channel": "GaN", "host": "In", "guest": null, "share": 0.3, "nitrogen": 0}, "what": "one cell of amorphous In₂O₃", "formula": "In46O69", "method": "Quenched from the melt with the learned potential PET-MAD, which also gave the vibrations, and relaxed with its cell in r²SCAN (our DFT code). The gap with vibrations is from one snapshot, so its difference from the gap at rest is noisy. A gap is at Γ. It passes over one filled level for every 20 anions, and up to as many empty ones that are spread over fewer than ten atoms. The optical permittivity is from r²SCAN in VASP.", "check_against_measurements": {"summary": "Barriers for holes were compared with 18 photoemission values from three groups, mostly of simple oxides on GaN. A change of insulator within one group's values was 0.63 eV off, against 1.03 eV for predicting no change, but among the metal oxides alone it was hardly better than predicting no change. Barriers for electrons failed the same check (1.6 eV off, no better than no change), and oxynitrides, the interface's own dipole and the other properties are unchecked.", "properties": {"barrier for holes": {"bar": "missed, with an error in a change of 0.63 eV, where 0.5 was allowed and predicting no change gives 1.03", "least_change_taken_as_resolved": "0.65 eV"}}, "failed": {"barrier for electrons": "an error in a change of 1.63 eV, against a bar of 0.50 and 1.60 for predicting no change"}}, "known_limit": "Against 12 measured cases on GaN and SiC, ten of this method's conduction edges were within about 0.8 eV, as often high as low. MgO's was about 3 eV too low, and that of an oxide of Al and Ti 1.5 eV too high. So a change in the barrier for electrons between insulators was no better than predicting none.", "caveats": ["By our own rule, a cell is partly crystallised if its cations' strongest Bragg peak is over half a perfect crystal's. Glassy ones have 0.15 to 0.4 of it, and some lie between.", "The hybrid's gaps of these glasses can miss those of real films by about 2 eV either way. Silica's is 9.9 eV against a measured 8.9 (Afanas'ev and Stesmans, 2000), and MgO's barriers on GaN are 2.3 eV for holes and 0.1 for electrons, against a measured 1.2 and 2.8 (Supardan and colleagues, 2019)."], "quench_ps": 14.1, "partly_crystallised": false, "density_g_cm3": 6.714, "optical_permittivity_zz": 4.684, "gap_ev": {"r2scan": 1.14, "hse06": 2.059, "dielectric_dependent_pbe0": 2.455, "dielectric_dependent_pbe0_with_vibrations": 2.296}, "cations": {"In": {"anions_around": 5.522, "median_bond_angstrom": 2.16}}, "largest_force_left_ev_angstrom": 0.026, "structure_from_learned_potential": {"lattice_angstrom": [[11.724, 0.0, 0.0], [0.0, 11.724, 0.0], [0.0, 0.0, 11.724]], "sites_fractional": [["In", 0.7474, 0.132, 0.9007], ["O", 0.1653, 0.8177, 0.2431], ["O", 0.2141, 0.0646, 0.0881], ["O", 0.4863, 0.2813, 0.6241], ["O", 0.6293, 0.6662, 0.2036], ["O", 0.5502, 0.9796, 0.676], ["In", 0.8793, 0.839, 0.903], ["In", 0.7857, 0.9831, 0.111], ["O", 0.346, 0.8063, 0.5434], ["In", 0.6614, 0.6494, 0.7489], ["O", 0.9321, 0.8608, 0.7291], ["O", 0.0277, 0.5212, 0.6975], ["In", 0.5358, 0.8061, 0.2562], ["In", 0.5068, 0.0275, 0.0951], ["In", 0.822, 0.6404, 0.4551], ["O", 0.7338, 0.2636, 0.5837], ["O", 0.6322, 0.5866, 0.4451], ["In", 0.4373, 0.6284, 0.9521], ["O", 0.0158, 0.4534, 0.0986], ["O", 0.5076, 0.4279, 0.9499], ["In", 0.6794, 0.0012, 0.3918], ["In", 0.6142, 0.146, 0.6435], ["O", 0.7614, 0.1856, 0.0822], ["O", 0.8457, 0.463, 0.5366], ["In", 0.0141, 0.3919, 0.5741], ["In", 0.8967, 0.3155, 0.0764], ["O", 0.7654, 0.1528, 0.3305], ["O", 0.2906, 0.2616, 0.461], ["O", 0.1506, 0.1088, 0.8498], ["O", 0.9906, 0.6825, 0.5219], ["O", 0.1024, 0.4378, 0.4304], ["O", 0.4227, 0.5046, 0.4777], ["O", 0.8152, 0.5564, 0.784], ["O", 0.3366, 0.0347, 0.373], ["In", 0.2542, 0.9707, 0.2292], ["In", 0.5697, 0.424, 0.5361], ["O", 0.8132, 0.3767, 0.9266], ["O", 0.0715, 0.8968, 0.9283], ["O", 0.1812, 0.8053, 0.7334], ["In", 0.1557, 0.7405, 0.9077], ["In", 0.0182, 0.4765, 0.2784], ["O", 0.607, 0.6325, 0.919], ["In", 0.4362, 0.3724, 0.108], ["O", 0.7707, 0.0679, 0.7293], ["O", 0.6486, 0.2426, 0.8061], ["O", 0.1072, 0.4359, 0.8926], ["In", 0.9517, 0.1507, 0.3083], ["In", 0.7791, 0.3841, 0.7267], ["O", 0.2917, 0.6084, 0.8452], ["O", 0.055, 0.0764, 0.6267], ["In", 0.7646, 0.8957, 0.6571], ["In", 0.0705, 0.2677, 0.8264], ["In", 0.8875, 0.1356, 0.6085], ["In", 0.0913, 0.9607, 0.754], ["O", 0.3026, 0.0553, 0.6133], ["In", 0.2929, 0.1592, 0.9502], ["O", 0.4369, 0.0595, 0.9359], ["O", 0.9868, 0.6858, 0.8739], ["In", 0.4348, 0.9622, 0.5254], ["In", 0.1956, 0.499, 0.7404], ["In", 0.4236, 0.198, 0.3605], ["O", 0.704, 0.8275, 0.8125], ["In", 0.801, 0.3299, 0.4255], ["O", 0.8039, 0.9939, 0.5142], ["O", 0.1083, 0.8844, 0.4742], ["O", 0.2571, 0.6064, 0.6107], ["O", 0.8311, 0.8172, 0.0696], ["O", 0.6162, 0.4119, 0.1512], ["O", 0.3844, 0.556, 0.1031], ["O", 0.6461, 0.9985, 0.9818], ["O", 0.8216, 0.5666, 0.0535], ["O", 0.5601, 0.8583, 0.4284], ["O", 0.6138, 0.4641, 0.705], ["O", 0.9454, 0.0125, 0.1878], ["O", 0.8655, 0.5589, 0.3031], ["O", 0.4178, 0.6754, 0.3132], ["In", 0.2783, 0.4345, 0.3982], ["O", 0.4103, 0.8928, 0.1633], ["In", 0.663, 0.2506, 0.2193], ["In", 0.1899, 0.4667, 0.0551], ["In", 0.9338, 0.6714, 0.692], ["O", 0.1641, 0.3319, 0.6729], ["O", 0.282, 0.3124, 0.0523], ["In", 0.4757, 0.6831, 0.4907], ["In", 0.503, 0.3436, 0.7988], ["O", 0.6322, 0.3585, 0.3743], ["O", 0.415, 0.3765, 0.2864], ["O", 0.3419, 0.2721, 0.8127], ["O", 0.5146, 0.6924, 0.6632], ["O", 0.6417, 0.9597, 0.219], ["O", 0.7693, 0.7186, 0.6105], ["O", 0.5457, 0.1044, 0.4656], ["O", 0.4174, 0.7981, 0.8768], ["In", 0.2716, 0.674, 0.2048], ["In", 0.1579, 0.7371, 0.5479], ["O", 0.1791, 0.6504, 0.0529], ["O", 0.0152, 0.2208, 0.993], ["In", 0.3523, 0.7352, 0.7169], ["O", 0.9084, 0.3188, 0.2579], ["In", 0.1742, 0.0504, 0.4902], ["O", 0.1003, 0.0582, 0.3312], ["In", 0.31, 0.2305, 0.6403], ["In", 0.6768, 0.4888, 0.9956], ["In", 0.9397, 0.5232, 0.9258], ["In", 0.011, 0.8749, 0.3242], ["O", 0.8537, 0.7945, 0.3264], ["O", 0.9308, 0.2851, 0.716], ["O", 0.4985, 0.1812, 0.1896], ["O", 0.9514, 0.2354, 0.4721], ["In", 0.5535, 0.5221, 0.2917], ["In", 0.543, 0.9212, 0.8491], ["O", 0.1981, 0.5138, 0.2462], ["In", 0.8071, 0.6846, 0.1834], ["In", 0.0476, 0.0481, 0.0239], ["O", 0.8784, 0.0198, 0.9504]]}, "structure_after_r2scan": {"lattice_angstrom": [[11.571, -0.102, 0.093], [-0.102, 11.288, 0.1], [0.093, 0.1, 12.094]], "sites_fractional": [["In", 0.7468, 0.1605, 0.9006], ["O", 0.1572, 0.795, 0.2749], ["O", 0.2133, 0.0545, 0.09], ["O", 0.4779, 0.271, 0.6345], ["O", 0.6247, 0.6735, 0.2047], ["O", 0.5587, 0.9705, 0.6783], ["In", 0.8811, 0.849, 0.9019], ["In", 0.7835, 0.0007, 0.1078], ["O", 0.3486, 0.7998, 0.5448], ["In", 0.6594, 0.6435, 0.7526], ["O", 0.934, 0.8684, 0.7282], ["O", 0.0678, 0.5669, 0.6653], ["In", 0.5255, 0.8098, 0.2617], ["In", 0.4975, 0.0263, 0.0894], ["In", 0.8076, 0.6505, 0.4519], ["O", 0.7284, 0.2681, 0.5713], ["O", 0.631, 0.5854, 0.4428], ["In", 0.4318, 0.6403, 0.9646], ["O", 0.0007, 0.4565, 0.0913], ["O", 0.5328, 0.3282, 0.9744], ["In", 0.7031, 0.972, 0.3873], ["In", 0.6125, 0.1455, 0.6415], ["O", 0.7466, 0.1921, 0.0868], ["O", 0.8501, 0.4719, 0.5298], ["In", 0.021, 0.4111, 0.5689], ["In", 0.9139, 0.2844, 0.0852], ["O", 0.7689, 0.143, 0.3323], ["O", 0.2749, 0.2413, 0.4666], ["O", 0.1868, 0.1306, 0.8123], ["O", 0.9846, 0.6967, 0.4986], ["O", 0.1044, 0.4681, 0.4258], ["O", 0.4227, 0.489, 0.4646], ["O", 0.8214, 0.5487, 0.7788], ["O", 0.3278, 0.0206, 0.3713], ["In", 0.2385, 0.9573, 0.2339], ["In", 0.563, 0.4037, 0.5303], ["O", 0.8223, 0.3531, 0.9402], ["O", 0.0789, 0.9095, 0.9124], ["O", 0.1916, 0.8003, 0.7391], ["In", 0.1531, 0.7397, 0.9059], ["In", 0.0164, 0.4863, 0.2705], ["O", 0.568, 0.5527, 0.8879], ["In", 0.4326, 0.3565, 0.1164], ["O", 0.7694, 0.0764, 0.7351], ["O", 0.6544, 0.2623, 0.7902], ["O", 0.0964, 0.4478, 0.8809], ["In", 0.9536, 0.1477, 0.3198], ["In", 0.7735, 0.3894, 0.7025], ["O", 0.2931, 0.6146, 0.8557], ["O", 0.0617, 0.0929, 0.6253], ["In", 0.7569, 0.8991, 0.6676], ["In", 0.0659, 0.2716, 0.8135], ["In", 0.89, 0.1393, 0.609], ["In", 0.1092, 0.9631, 0.7349], ["O", 0.3067, 0.0457, 0.6178], ["In", 0.2859, 0.1669, 0.9511], ["O", 0.4286, 0.0635, 0.9334], ["O", 0.9809, 0.6889, 0.8765], ["In", 0.4396, 0.9569, 0.5254], ["In", 0.2209, 0.4894, 0.7477], ["In", 0.4199, 0.185, 0.3653], ["O", 0.7067, 0.817, 0.8259], ["In", 0.8042, 0.3333, 0.4202], ["O", 0.8022, 0.9984, 0.5265], ["O", 0.1202, 0.8824, 0.5224], ["O", 0.2954, 0.5962, 0.6221], ["O", 0.8557, 0.8354, 0.0771], ["O", 0.6118, 0.413, 0.1662], ["O", 0.3976, 0.5503, 0.1072], ["O", 0.6439, 0.0095, 0.9797], ["O", 0.7903, 0.5837, 0.0306], ["O", 0.5621, 0.8506, 0.4272], ["O", 0.6099, 0.4722, 0.6818], ["O", 0.9428, 0.0898, 0.158], ["O", 0.8732, 0.5881, 0.2945], ["O", 0.4121, 0.6669, 0.3182], ["In", 0.2711, 0.4188, 0.3931], ["O", 0.3976, 0.883, 0.1618], ["In", 0.6565, 0.2411, 0.2288], ["In", 0.1776, 0.4667, 0.0437], ["In", 0.9336, 0.6816, 0.6898], ["O", 0.1573, 0.3381, 0.6624], ["O", 0.2752, 0.3153, 0.0482], ["In", 0.4716, 0.6711, 0.4997], ["In", 0.5071, 0.3706, 0.8061], ["O", 0.6314, 0.3518, 0.3735], ["O", 0.4028, 0.3587, 0.2884], ["O", 0.3311, 0.3388, 0.8036], ["O", 0.5259, 0.7099, 0.6622], ["O", 0.638, 0.9619, 0.214], ["O", 0.7706, 0.7199, 0.6152], ["O", 0.5466, 0.1, 0.4651], ["O", 0.4326, 0.8011, 0.8814], ["In", 0.2715, 0.6657, 0.2079], ["In", 0.1666, 0.7114, 0.5653], ["O", 0.1885, 0.6579, 0.0537], ["O", 0.0442, 0.223, 0.9787], ["In", 0.3644, 0.7405, 0.724], ["O", 0.9129, 0.3254, 0.2632], ["In", 0.1815, 0.0581, 0.4891], ["O", 0.0808, 0.0254, 0.3437], ["In", 0.3002, 0.2237, 0.6593], ["In", 0.6713, 0.4497, 0.0034], ["In", 0.9254, 0.5201, 0.9301], ["In", 0.011, 0.843, 0.3877], ["O", 0.8313, 0.828, 0.3452], ["O", 0.9291, 0.2985, 0.7066], ["O", 0.4893, 0.1718, 0.194], ["O", 0.9566, 0.2428, 0.4715], ["In", 0.5465, 0.5227, 0.2943], ["In", 0.5512, 0.9344, 0.8506], ["O", 0.1946, 0.4942, 0.2291], ["In", 0.7992, 0.6908, 0.1705], ["In", 0.0479, 0.0438, 0.0225], ["O", 0.876, 0.0351, 0.9452]]}, "run_times": ["r²SCAN and HSE06 on the channel's crystal in our DFT code (4 atoms): 11 s on 16 vCPUs (Intel Xeon).", "melt, quench and vibrations of the glass with PET-MAD, 6 runs (115 atoms): 1,498 to 3,510 s each on 4 vCPUs (AMD EPYC, Intel Xeon).", "r²SCAN relaxation of the glass in our DFT code, 6 runs (115 atoms): 99 to 531 s each on 16 vCPUs (AMD EPYC, Intel Xeon).", "levels of the glass in our DFT code, once with HSE06 and twice with dielectric-dependent PBE0, 6 runs (115 atoms): 359 to 813 s each on 16 vCPUs (AMD EPYC, Intel Xeon).", "melt and quench of the insulator on the channel with PET-MAD, 10 runs (302 atoms): 942 to 2,006 s each on 16 vCPUs (AMD EPYC, Intel Xeon).", "r²SCAN relaxation of the stack in our DFT code, 10 runs (392 atoms): 394 to 860 s each on 16 vCPUs (AMD EPYC, Intel Xeon)."]}